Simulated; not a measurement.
{"formula": "NaGeS2", "space_group": "P2/m", "property": "spin–orbit splittings at the band edges", "method": {"name": "r²SCAN with spin–orbit coupling", "program": "dft", "known_error": "In our tests on 11 semiconductors with no atom heavier than tellurium, r²SCAN's split-off energies were typically 5% under the measured ones (in Carrier and Wei, arXiv:cond-mat/0403409), while its gaps are usually too narrow, and its spin splittings have had only one test against measurement (Sakano et al., arXiv:1205.3005)."}, "notes": ["The bands, and so the gap, were made self-consistent with spin–orbit coupling, with no atom moved.", "The crystal has an inversion, which with time reversal keeps every level twofold, so no band's spins are split.", "Coordinates of k are in the reciprocal axes of the conventional cell.", "The remaining notes are on the crystal's structure and ground state.", "The gap in r²SCAN is typically 20 to 30% too narrow, by our tests."], "values": {"r²SCAN_gap_without_the_coupling_eV": 1.38, "r²SCAN_gap_with_the_coupling_eV": 1.38, "valence_top_at": "Γ", "conduction_bottom_at": "zone-boundary point k = (0, 0, 0.5)", "valence_spin_splitting_meV": 0, "valence_spin_splitting_coefficient_α_eV_Å": 0, "conduction_spin_splitting_meV": 0, "conduction_spin_splitting_coefficient_α_eV_Å": 0}, "structure": {"cell": {"a": 6.79, "b": 3.621, "c": 8.381, "beta": 111.91}, "sites": [["Na", "1a", 0, 0, 0], ["Na", "1g", 0.5, 0, 0.5], ["Ge", "2n", 0.0462, 0.5, 0.6549], ["S", "2m", 0.2689, 0, 0.7606], ["S", "2n", 0.2183, 0.5, 0.2632]], "relaxed_in": "r²SCAN", "starting_structure": "a calculated one from the Alexandria database"}, "ground_state": {"method": "r²SCAN", "program": "dft", "energy_above_hull_meV_per_atom": 15, "magnetic_order": "none"}, "notes_on_the_results": {"notes": ["Without the coupling, neither edge is a threefold level that lies clear of the other bands, so no split-off energy is given.", "The remaining notes are on the crystal's structure and ground state.", "Another structure of this formula, one built by analogy with a form of LiGeSe₂, in space group P-1, lies 13 meV per atom below the crystal."]}, "run_times": {"this_property": ["r²SCAN+SOC single point with band energies (8 atoms, 50 k-points, with a search for the band edges over many further k-points): 6 s on 16 vCPUs (AMD EPYC)."]}}